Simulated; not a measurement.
{"series": "recombinative desorption, as the face changes (reaction: CH₃* + H* → CH₄(g); crystal: 4H-SiC; cover of the other sites: H; site: an atom of a step's edge and the lower terrace's nearest)", "what_changes": "the face", "about": "These values are gathered from the members' own records, and the series may have further members that aren't given here. A pair of members is compared in the methods that have both. The methods disagree on it if two put it in opposite orders, each by more than any stated margin, and it's otherwise too close to tell if one is within that margin. Signs are counted likewise. A percentage is null where the mean size is within the margin. Agreement between methods doesn't show that they're right.", "quantities": [{"quantity": "the barrier from the lowest earlier minimum on the surface to the saddle, in eV", "methods_and_checks": [{"for": ["(000-1) with bilayer steps, at an atom of a step's edge and the lower terrace's nearest (Si–CH₃ and C–H)"], "about": "Plane-wave PAW DFT on slabs in the DFT code, with no zero-point terms. A learned potential proposed the structures, r²SCAN+rVV10 converged them, and any other method is a single point on those. This sort of step missed our check against measurements. Against 6 measured barriers to the desorption of H₂ from Si, Ge and diamond, and of HCl and HBr from Ge, with zero-point terms added and the lowest of our mechanisms for each, r²SCAN+rVV10 was off by 0.33 eV on average (15% of their mean size), and too high in 4. On the same structures the error was 0.34 eV (15%) in HSE06-D3(BJ), 0.43 eV (19%) in rev-vdW-DF2, 0.49 eV (21%) in RPBE. Of 8 differences over 0.3 eV between those cases, r²SCAN+rVV10 had the right sign in 8, and was off by 0.63 eV (39%) on average. Most of the references rest on desorption peaks with an assumed prefactor, and are uncertain by about 15%. The largest misses, on diamond, are each for one mechanism. RPBE has no dispersion term, so can put a state that dispersion binds, as it does a large adsorbed molecule, far too high. The methods' agreement is therefore also counted without it. A value “on a cluster” is a hybrid's on the slab, corrected to the named method on a cluster that is cut from it, and so isn't independent of that hybrid's."}, {"for": ["(0001) with bilayer steps, at an atom of a step's edge and the lower terrace's nearest (C–CH₃ and Si–H)"], "about": "Plane-wave PAW DFT on slabs in the DFT code, with no zero-point terms. A learned potential proposed the structures, r²SCAN+rVV10 converged them, and any other method is a single point on those. This sort of step missed our check against measurements. Against 6 measured barriers to the desorption of H₂ from Si, Ge and diamond, and of HCl and HBr from Ge, with zero-point terms added and the lowest of our mechanisms for each, r²SCAN+rVV10 was off by 0.33 eV on average (15% of their mean size), and too high in 4. On the same structures the error was 0.34 eV (15%) in HSE06-D3(BJ), 0.43 eV (19%) in rev-vdW-DF2, 0.49 eV (21%) in RPBE. Of 8 differences over 0.3 eV between those cases, r²SCAN+rVV10 had the right sign in 8, and was off by 0.63 eV (39%) on average. Most of the references rest on desorption peaks with an assumed prefactor, and are uncertain by about 15%. The largest misses, on diamond, are each for one mechanism. RPBE has no dispersion term, so can put a state that dispersion binds, as it does a large adsorbed molecule, far too high. The methods' agreement is therefore also counted without it."}], "members": [{"member": "(000-1) with bilayer steps, at an atom of a step's edge and the lower terrace's nearest (Si–CH₃ and C–H)", "note": "Its own record lists a doubt.", "r²SCAN+rVV10": 3.25, "HSE06-D3(BJ)": 3.3, "rev-vdW-DF2": 3.09, "RPBE": 3.1, "ωB97M-V on a cluster": 3.45}, {"member": "(0001) with bilayer steps, at an atom of a step's edge and the lower terrace's nearest (C–CH₃ and Si–H)", "note": "Its own record lists a doubt.", "r²SCAN+rVV10": 3.25, "HSE06-D3(BJ)": 3.51, "rev-vdW-DF2": 3.35, "RPBE": 3.06}], "agreement": {"margin": 0.03, "all methods but RPBE and ωB97M-V on a cluster": {"on_each_member's_sign": {"agree": 2, "disagree": 0}, "on_each_pair's_order": {"agree": 0, "disagree": 0, "too_close_to_tell": 1}}, "all methods": {"on_each_member's_sign": {"agree": 2, "disagree": 0}, "on_each_pair's_order": {"agree": 0, "disagree": 1}}, "HSE06-D3(BJ) against r²SCAN+rVV10": {"on_each_member's_sign": {"agree": 2, "disagree": 0}, "on_each_pair's_order": {"agree": 0, "disagree": 0, "too_close_to_tell": 1}, "mean_difference": 0.155, "mean_absolute_difference_as_percent_of_the_mean_size": 4.8, "mean_absolute_difference_in_changes_between_members_as_percent_of_their_mean_size": null}, "rev-vdW-DF2 against r²SCAN+rVV10": {"on_each_member's_sign": {"agree": 2, "disagree": 0}, "on_each_pair's_order": {"agree": 0, "disagree": 0, "too_close_to_tell": 1}, "mean_difference": -0.03, "mean_absolute_difference_as_percent_of_the_mean_size": 4.0, "mean_absolute_difference_in_changes_between_members_as_percent_of_their_mean_size": null}, "RPBE against r²SCAN+rVV10": {"on_each_member's_sign": {"agree": 2, "disagree": 0}, "on_each_pair's_order": {"agree": 0, "disagree": 0, "too_close_to_tell": 1}, "mean_difference": -0.17, "mean_absolute_difference_as_percent_of_the_mean_size": 5.2, "mean_absolute_difference_in_changes_between_members_as_percent_of_their_mean_size": null}}}, {"quantity": "the largest rise on the whole way from the reactants to the products, any desorption included, in eV", "methods_and_checks": [{"for": ["(000-1) with bilayer steps, at an atom of a step's edge and the lower terrace's nearest (Si–CH₃ and C–H)"], "about": "Plane-wave PAW DFT on slabs in the DFT code, with no zero-point terms. A learned potential proposed the structures, r²SCAN+rVV10 converged them, and any other method is a single point on those. This sort of step missed our check against measurements. Against 6 measured barriers to the desorption of H₂ from Si, Ge and diamond, and of HCl and HBr from Ge, with zero-point terms added and the lowest of our mechanisms for each, r²SCAN+rVV10 was off by 0.33 eV on average (15% of their mean size), and too high in 4. On the same structures the error was 0.34 eV (15%) in HSE06-D3(BJ), 0.43 eV (19%) in rev-vdW-DF2, 0.49 eV (21%) in RPBE. Of 8 differences over 0.3 eV between those cases, r²SCAN+rVV10 had the right sign in 8, and was off by 0.63 eV (39%) on average. Most of the references rest on desorption peaks with an assumed prefactor, and are uncertain by about 15%. The largest misses, on diamond, are each for one mechanism. RPBE has no dispersion term, so can put a state that dispersion binds, as it does a large adsorbed molecule, far too high. The methods' agreement is therefore also counted without it. A value “on a cluster” is a hybrid's on the slab, corrected to the named method on a cluster that is cut from it, and so isn't independent of that hybrid's."}, {"for": ["(0001) with bilayer steps, at an atom of a step's edge and the lower terrace's nearest (C–CH₃ and Si–H)"], "about": "Plane-wave PAW DFT on slabs in the DFT code, with no zero-point terms. A learned potential proposed the structures, r²SCAN+rVV10 converged them, and any other method is a single point on those. This sort of step missed our check against measurements. Against 6 measured barriers to the desorption of H₂ from Si, Ge and diamond, and of HCl and HBr from Ge, with zero-point terms added and the lowest of our mechanisms for each, r²SCAN+rVV10 was off by 0.33 eV on average (15% of their mean size), and too high in 4. On the same structures the error was 0.34 eV (15%) in HSE06-D3(BJ), 0.43 eV (19%) in rev-vdW-DF2, 0.49 eV (21%) in RPBE. Of 8 differences over 0.3 eV between those cases, r²SCAN+rVV10 had the right sign in 8, and was off by 0.63 eV (39%) on average. Most of the references rest on desorption peaks with an assumed prefactor, and are uncertain by about 15%. The largest misses, on diamond, are each for one mechanism. RPBE has no dispersion term, so can put a state that dispersion binds, as it does a large adsorbed molecule, far too high. The methods' agreement is therefore also counted without it."}], "members": [{"member": "(000-1) with bilayer steps, at an atom of a step's edge and the lower terrace's nearest (Si–CH₃ and C–H)", "note": "Its own record lists a doubt.", "r²SCAN+rVV10": 3.25, "HSE06-D3(BJ)": 3.44, "rev-vdW-DF2": 3.13, "RPBE": 3.1, "ωB97M-V on a cluster": 3.45}, {"member": "(0001) with bilayer steps, at an atom of a step's edge and the lower terrace's nearest (C–CH₃ and Si–H)", "note": "Its own record lists a doubt.", "r²SCAN+rVV10": 3.25, "HSE06-D3(BJ)": 3.51, "rev-vdW-DF2": 3.35, "RPBE": 3.06}], "agreement": {"margin": 0.03, "all methods but RPBE and ωB97M-V on a cluster": {"on_each_member's_sign": {"agree": 2, "disagree": 0}, "on_each_pair's_order": {"agree": 0, "disagree": 0, "too_close_to_tell": 1}}, "all methods": {"on_each_member's_sign": {"agree": 2, "disagree": 0}, "on_each_pair's_order": {"agree": 0, "disagree": 1}}, "HSE06-D3(BJ) against r²SCAN+rVV10": {"on_each_member's_sign": {"agree": 2, "disagree": 0}, "on_each_pair's_order": {"agree": 0, "disagree": 0, "too_close_to_tell": 1}, "mean_difference": 0.225, "mean_absolute_difference_as_percent_of_the_mean_size": 6.9, "mean_absolute_difference_in_changes_between_members_as_percent_of_their_mean_size": null}, "rev-vdW-DF2 against r²SCAN+rVV10": {"on_each_member's_sign": {"agree": 2, "disagree": 0}, "on_each_pair's_order": {"agree": 0, "disagree": 0, "too_close_to_tell": 1}, "mean_difference": -0.01, "mean_absolute_difference_as_percent_of_the_mean_size": 3.4, "mean_absolute_difference_in_changes_between_members_as_percent_of_their_mean_size": null}, "RPBE against r²SCAN+rVV10": {"on_each_member's_sign": {"agree": 2, "disagree": 0}, "on_each_pair's_order": {"agree": 0, "disagree": 0, "too_close_to_tell": 1}, "mean_difference": -0.17, "mean_absolute_difference_as_percent_of_the_mean_size": 5.2, "mean_absolute_difference_in_changes_between_members_as_percent_of_their_mean_size": null}}}, {"quantity": "the reaction energy, in eV", "methods_and_checks": [{"for": ["(000-1) with bilayer steps, at an atom of a step's edge and the lower terrace's nearest (Si–CH₃ and C–H)"], "about": "Plane-wave PAW DFT on slabs in the DFT code, with no zero-point terms. A learned potential proposed the structures, r²SCAN+rVV10 converged them, and any other method is a single point on those. This sort of step missed our check against measurements. Against 6 measured barriers to the desorption of H₂ from Si, Ge and diamond, and of HCl and HBr from Ge, with zero-point terms added and the lowest of our mechanisms for each, r²SCAN+rVV10 was off by 0.33 eV on average (15% of their mean size), and too high in 4. On the same structures the error was 0.34 eV (15%) in HSE06-D3(BJ), 0.43 eV (19%) in rev-vdW-DF2, 0.49 eV (21%) in RPBE. Of 8 differences over 0.3 eV between those cases, r²SCAN+rVV10 had the right sign in 8, and was off by 0.63 eV (39%) on average. Most of the references rest on desorption peaks with an assumed prefactor, and are uncertain by about 15%. The largest misses, on diamond, are each for one mechanism. RPBE has no dispersion term, so can put a state that dispersion binds, as it does a large adsorbed molecule, far too high. The methods' agreement is therefore also counted without it. A value “on a cluster” is a hybrid's on the slab, corrected to the named method on a cluster that is cut from it, and so isn't independent of that hybrid's."}, {"for": ["(0001) with bilayer steps, at an atom of a step's edge and the lower terrace's nearest (C–CH₃ and Si–H)"], "about": "Plane-wave PAW DFT on slabs in the DFT code, with no zero-point terms. A learned potential proposed the structures, r²SCAN+rVV10 converged them, and any other method is a single point on those. This sort of step missed our check against measurements. Against 6 measured barriers to the desorption of H₂ from Si, Ge and diamond, and of HCl and HBr from Ge, with zero-point terms added and the lowest of our mechanisms for each, r²SCAN+rVV10 was off by 0.33 eV on average (15% of their mean size), and too high in 4. On the same structures the error was 0.34 eV (15%) in HSE06-D3(BJ), 0.43 eV (19%) in rev-vdW-DF2, 0.49 eV (21%) in RPBE. Of 8 differences over 0.3 eV between those cases, r²SCAN+rVV10 had the right sign in 8, and was off by 0.63 eV (39%) on average. Most of the references rest on desorption peaks with an assumed prefactor, and are uncertain by about 15%. The largest misses, on diamond, are each for one mechanism. RPBE has no dispersion term, so can put a state that dispersion binds, as it does a large adsorbed molecule, far too high. The methods' agreement is therefore also counted without it."}], "members": [{"member": "(000-1) with bilayer steps, at an atom of a step's edge and the lower terrace's nearest (Si–CH₃ and C–H)", "note": "Its own record lists a doubt.", "r²SCAN+rVV10": 3.2, "HSE06-D3(BJ)": 3.44, "rev-vdW-DF2": 3.13, "RPBE": 2.55}, {"member": "(0001) with bilayer steps, at an atom of a step's edge and the lower terrace's nearest (C–CH₃ and Si–H)", "note": "Its own record lists a doubt.", "r²SCAN+rVV10": 2.42, "HSE06-D3(BJ)": 2.73, "rev-vdW-DF2": 2.49, "RPBE": 1.79}], "agreement": {"margin": 0.03, "all methods but RPBE": {"on_each_member's_sign": {"agree": 2, "disagree": 0}, "on_each_pair's_order": {"agree": 1, "disagree": 0}}, "all methods": {"on_each_member's_sign": {"agree": 2, "disagree": 0}, "on_each_pair's_order": {"agree": 1, "disagree": 0}}, "HSE06-D3(BJ) against r²SCAN+rVV10": {"on_each_member's_sign": {"agree": 2, "disagree": 0}, "on_each_pair's_order": {"agree": 1, "disagree": 0}, "mean_difference": 0.275, "mean_absolute_difference_as_percent_of_the_mean_size": 9.8, "mean_absolute_difference_in_changes_between_members_as_percent_of_their_mean_size": 9.0}, "rev-vdW-DF2 against r²SCAN+rVV10": {"on_each_member's_sign": {"agree": 2, "disagree": 0}, "on_each_pair's_order": {"agree": 1, "disagree": 0}, "mean_difference": 0.0, "mean_absolute_difference_as_percent_of_the_mean_size": 2.5, "mean_absolute_difference_in_changes_between_members_as_percent_of_their_mean_size": 17.9}, "RPBE against r²SCAN+rVV10": {"on_each_member's_sign": {"agree": 2, "disagree": 0}, "on_each_pair's_order": {"agree": 1, "disagree": 0}, "mean_difference": -0.64, "mean_absolute_difference_as_percent_of_the_mean_size": 22.8, "mean_absolute_difference_in_changes_between_members_as_percent_of_their_mean_size": 2.6}}}]}